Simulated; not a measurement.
{"formula": "PuHIBr", "space_group": "R3m", "property": "relaxed structure and formation energy", "method": {"name": "r²SCAN+rVV10", "program": "dft", "known_error": "On compounds of Pa to Cm in our tests, with or without rVV10, it missed over 50 measured formation enthalpies by 0.07 to 0.08 eV per atom and 147 volumes by 2.2% on average."}, "notes": ["A learned potential took the relaxation's first steps, and DFT finished it. No distortion of lower symmetry was looked for, except any that an order of spins or orbitals brings, so the crystal may be unstable against one.", "The hull is built from a list of measured and predicted phases of these elements, in the same method. Most of those were relaxed by a learned potential and then loosely by DFT, which in a few left the potential's cell as it was.", "In our tests the cohesive energies of Th to Cm missed by up to 1 eV per atom.", "The density takes Pu's mass number as 244.", "The formation energy leaves out zero-point energy, which matters with so much hydrogen.", "Our list of phases has no other structure of this formula, so none was compared.", "A partly filled 5f shell has several states in r²SCAN, and a calculation can end in one that is up to 0.1 eV per atom above the lowest, with another gap and another ranking of the magnetic orders.", "The moments on plutonium are the spins alone, without the orbital moment, which opposes the spin and is usually as large or larger. The real moments on plutonium, and their order, may be quite different, or they may vanish. With five 5f electrons plutonium's real moment is about 1 μB at most, and with six it is zero, so a larger spin here doesn't mean a larger real moment.", "Plutonium has no stable isotope, so this crystal is radioactive.", "r²SCAN+rVV10 can choose the wrong magnetic order, or give one to a crystal that really has none."], "caution": "Some of these results are doubtful; see the notes after them.", "values": {"formation_energy_eV_per_atom": -1.381, "energy_above_hull_meV_per_atom": 3, "cohesive_energy_eV_per_atom": 3.62, "band_gap_eV": 0.63, "gap_is_direct": false, "least_direct_gap_eV": 0.66, "density_g_per_cm3": 7.33, "volume_Å3_per_atom": 25.58, "magnetic_order": "antiferromagnetic", "kind_of_order_is_decided_in_this_method": true, "net_moment_μB_per_formula_unit": 0.0, "dimensions_of_bonding": 2, "is_polar": true, "nearest_neighbours_Å": {"Pu–H": 2.31, "Pu–Br": 2.99, "H–I": 3.15}, "neighbours": {"Pu": "3 H at 2.31 Å, 3 Br at 2.99 Å and 3 I at 3.18 Å", "H": "3 Pu at 2.31 Å", "I": "3 H at 3.15 Å and 3 Pu at 3.18 Å", "Br": "3 Pu at 2.99 Å"}, "lowest_mixture_of_other_formulas": [{"formula": "PuHBr2", "space_group": "R3m", "share_of_atoms": 0.5, "formation_energy_eV_per_atom": -1.549, "structure_is_from": "Alexandria"}, {"formula": "PuHI2", "space_group": "R3m", "share_of_atoms": 0.5, "formation_energy_eV_per_atom": -1.219, "structure_is_from": "Alexandria"}], "energy_above_that_mixture_meV_per_atom": 3}, "structure": {"cell": {"a": 4.004, "c": 22.112}, "sites": [["Pu", "3a", 0, 0, 0], ["H", "3a", 0, 0, 0.3315], ["I", "3a", 0, 0, 0.5681], ["Br", "3a", 0, 0, 0.7527]], "relaxed_in": "r²SCAN+rVV10", "before_relaxation": {"source": "a calculated one from the Alexandria database", "space_group": "R3m", "cell": {"a": 3.981, "c": 23.202}, "sites": [["Pu", "3a", 0, 0, 0], ["H", "3a", 0, 0, 0.331], ["I", "3a", 0, 0, 0.5732], ["Br", "3a", 0, 0, 0.7488]]}}, "notes_on_the_results": {"notes": ["Through its 3 H, 3 I and 3 Br, Pu shares faces with 6 Pu.", "The strongest bonds, judged by their lengths, form layers, and the shortest contact between those is I–Br at 4.02 Å.", "The formation energy is relative to distorted δ-Pu (not its usual form, antiferromagnetic in r²SCAN+rVV10, unlike the real metal), H₂ molecules, solid I₂ and solid Br₂.", "In its magnetic order, a distortion strains the crystal by up to 0.2% and shifts atoms by up to 0.01 Å, which is averaged out in the structure that is given.", "Its gap is called direct or indirect in the zone of the magnetic cell, which is twice as large as the crystal's primitive cell and folds its bands. r²SCAN puts the filled 5f levels of plutonium too high and the empty ones too low, so the real gap may be much wider than r²SCAN's, as it was by 1.5 to 2 eV in our tests of three dioxides. Spin–orbit coupling, which is left out, splits the 5f bands of plutonium, and may change the band gap markedly.", "Its bands and formation energy have no values with spin–orbit coupling, since the further runs for that didn't find the crystal's gap again, even without the coupling. In r²SCAN+rVV10 their gaps are 0.51 eV with it and 0.72 eV without it, on their own k-mesh."]}, "run_times": {"relaxation_and_ground_state": ["The learned potential PET-OMat, first guess at the structure, which DFT may not use (4 atoms): 14 s on 4 vCPUs (AMD EPYC).", "r²SCAN+rVV10 single point, 11 runs (spin-polarised): from 17 s (8 atoms, 121 k-points, light settings) to 3.6 min (4 atoms, 405 k-points) on 4 vCPUs, summing to 13 min.", "r²SCAN+rVV10 single point, 4 runs (spin-polarised, light settings): from 24 s (8 atoms, 128 k-points) to 2.6 min (16 atoms, 64 k-points) on 16 vCPUs, summing to 5.0 min.", "r²SCAN+rVV10 relaxation, 10 runs (spin-polarised): from 18 s (4 atoms, 400 k-points, 2 steps) to 6.7 min (16 atoms, 48 k-points, 8 steps) on 16 vCPUs, summing to 26 min.", "r²SCAN+rVV10 single point with band energies, 4 runs (8 atoms, 256 k-points, spin-polarised): from 40 s (bands at 37 k-points) to 1.7 min (bands at 180 k-points) on 16 vCPUs, summing to 4.8 min.", "r²SCAN+rVV10 single point with band energies (8 atoms, 54 k-points, bands at 13 k-points, spin-polarised): 2.2 min on 4 vCPUs (AMD EPYC).", "r²SCAN+rVV10+SOC single point with band energies, 2 runs (8 atoms, 54 k-points): 90 s (bands at 13 k-points) and 8.2 min (with a search for the band edges over many further k-points) on 16 vCPUs.", "Together these used 13 vCPU-hours."]}}